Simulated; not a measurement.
{"formula": "C14H14CdN4S2", "space_group": "P2_1/c", "property": "relaxed structure and formation energy", "method": {"name": "r²SCAN+rVV10", "program": "dft", "known_error": "On molecular and organic crystals with hydrogen in our tests, none with a Hubbard U, it put 14 formation energies 0.1 eV per atom below their measured enthalpies, and made volumes 5% too small, on average. Its competing phases and elements may have used any of our builds. Put on one zero, their energies agreed within 0.13 meV per atom in nine of ten, but about one magnetic run in fifty ended in another state."}, "notes": ["The hull is built from a list of measured and predicted phases of these elements, in the same method. Most of those were relaxed by a learned potential and then loosely by DFT, which in a few left the potential's cell as it was.", "The formation energy leaves out zero-point energy, which matters with so much hydrogen.", "An organic compound can lie far above the hull and still keep, since its bonds change only over high barriers.", "The groups are judged by their atoms' distances, and leave out bonds to metals.", "A label such as C1 counts that element's sites, in the structure's order.", "The formation energy is relative to hcp Cd, graphite, N₂ molecules, H₂ molecules and orthorhombic S₈.", "Our list of phases has no other structure of this formula, so none was compared.", "The gap in r²SCAN+rVV10 is typically 20 to 30% too narrow, by our tests."], "values": {"formation_energy_eV_per_atom": -0.04, "energy_above_hull_meV_per_atom": 207, "cohesive_energy_eV_per_atom": 4.82, "band_gap_eV": 3.63, "gap_is_direct": false, "least_direct_gap_eV": 3.65, "density_g_per_cm3": 1.76, "volume_Å3_per_atom": 11.21, "magnetic_order": "none", "covalent_groups_of_non_metals_per_formula_unit": {"C6H7N": 2, "CNS": 2}, "dimensions_of_bonding": 1, "is_polar": false, "nearest_neighbours_Å": {"C–H": 1.08, "C–N": 1.17, "C–C": 1.38, "C–S": 1.63, "Cd–N": 2.3}, "neighbours": {"Cd": "4 N (2 at 2.30 and 2 at 2.35 Å) and 2 S at 2.76 Å [CdN₄S₂ octahedron]", "C1 and C4": "1 H at 1.08 Å, 1 N at 1.34 Å and 1 C at 1.38 Å (N–C–C 123°)", "C2 and C6": "1 H at 1.08 Å and 2 C at 1.38 to 1.40 Å (C–C–C 120°)", "C3": "3 C (1 at 1.39, 1 at 1.40 and 1 at 1.49 Å)", "C5": "1 N at 1.17 Å and 1 S at 1.63 Å (N–C–S 179°)", "C7": "3 H at 1.09 Å and 1 C at 1.49 Å", "N1": "2 C at 1.34 Å (118° apart) and 1 Cd at 2.35 Å", "N2": "1 C at 1.17 Å and 1 Cd at 2.30 Å (C–N–Cd 153°)", "H1, H2, H3, H4, H5, H6 and H7": "1 C at 1.08 to 1.09 Å", "S": "1 C at 1.63 Å and 1 Cd at 2.76 Å (C–S–Cd 96°)"}, "lowest_mixture_of_other_formulas": [{"formula": "C", "share_of_atoms": 0.4}, {"formula": "(NH4)2S", "space_group": "Fm-3m", "share_of_atoms": 0.314, "formation_energy_eV_per_atom": -0.377, "structure_is_from": "OQMD"}, {"formula": "NH3", "space_group": "P2_13", "share_of_atoms": 0.229, "formation_energy_eV_per_atom": -0.365, "structure_is_from": "the Materials Project"}, {"formula": "CdS", "space_group": "P6_3mc", "share_of_atoms": 0.057, "formation_energy_eV_per_atom": -0.786, "structure_is_from": "the Materials Project"}], "energy_above_that_mixture_meV_per_atom": 207}, "structure": {"cell": {"a": 5.779, "b": 17.145, "c": 8.402, "beta": 109.51}, "sites": [["Cd", "2a", 0, 0, 0], ["C", "4e", 0.0913, 0.1249, 0.2981], ["C", "4e", 0.2051, 0.1774, 0.425], ["C", "4e", 0.458, 0.1733, 0.5067], ["C", "4e", 0.4559, 0.0634, 0.328], ["C", "4e", 0.4524, 0.0915, 0.9075], ["C", "4e", 0.4171, 0.6137, 0.0436], ["C", "4e", 0.4105, 0.73, 0.8584], ["N", "4e", 0.2135, 0.0689, 0.2481], ["N", "4e", 0.3368, 0.5778, 0.5348], ["H", "4e", 0.0978, 0.2223, 0.4587], ["H", "4e", 0.1045, 0.6273, 0.2692], ["H", "4e", 0.2205, 0.6065, 0.9841], ["H", "4e", 0.3591, 0.7022, 0.7342], ["H", "4e", 0.2409, 0.7503, 0.376], ["H", "4e", 0.4752, 0.2195, 0.1417], ["H", "4e", 0.4492, 0.5174, 0.2137], ["S", "4e", 0.1617, 0.112, 0.8261]], "relaxed_in": "r²SCAN+rVV10", "before_relaxation": {"source": "a measured one from the Crystallography Open Database", "space_group": "P2_1/c", "cell": {"a": 5.84, "b": 17.892, "c": 8.733, "beta": 110.54}, "sites": [["Cd", "2a", 0, 0, 0], ["C", "4e", 0.0629, 0.1302, 0.2634], ["C", "4e", 0.1668, 0.1828, 0.3873], ["C", "4e", 0.4203, 0.1766, 0.4889], ["C", "4e", 0.4265, 0.0667, 0.3316], ["C", "4e", 0.4473, 0.0826, 0.8927], ["C", "4e", 0.4535, 0.6164, 0.0449], ["C", "4e", 0.4611, 0.7321, 0.8781], ["N", "4e", 0.1913, 0.0729, 0.2372], ["N", "4e", 0.3457, 0.5711, 0.5569], ["H", "4e", 0.0696, 0.2224, 0.4039], ["H", "4e", 0.105, 0.6347, 0.3021], ["H", "4e", 0.2851, 0.6095, 0.9834], ["H", "4e", 0.3578, 0.7057, 0.7798], ["H", "4e", 0.3614, 0.7332, 0.4144], ["H", "4e", 0.4119, 0.2399, 0.1469], ["H", "4e", 0.483, 0.5258, 0.1871], ["S", "4e", 0.1529, 0.0999, 0.827]]}}, "measured": ["Measured at 298 K: a = 5.840 Å, b = 17.892 Å, c = 8.733 Å and β = 110.54° (Neumann et al., CrystEngComm, 2020; COD 7234967). The relaxed volume is 8.2% smaller. In the measured cell, the relaxed fractional coordinates put the farthest atom 0.73 Å from its measured place. One Cd atom's 2 nearest S in the measured crystal lie at a mean of 2.69 Å, and in the relaxed one the same atoms lie at a mean of 2.76 Å. One C atom's nearest N in the measured crystal lies at 1.15 Å, and in the relaxed one those two lie 1.17 Å apart. Either the calculation or the measurement may be at fault, since published coordinates are often much less sure than the cell."], "notes_on_the_results": {"notes": ["DFT reaches this structure both by itself and after a learned potential has taken the relaxation's first steps. No distortion of lower symmetry was looked for, except any that an order of spins or orbitals brings, so the crystal may be unstable against one.", "Its volume ends 8% smaller than in the measured structure from which it began. The calculation leaves out thermal and zero-point expansion.", "The strongest bonds, judged by their lengths, form chains, and the shortest contact between those is H–H at 2.32 Å. Between atoms other than H it is C–C at 3.52 Å.", "No moments survive from a start with parallel spins.", "The band gap is indirect, from a point near k = (0.46, 0.17, −0.37) to a point near k = (0.42, 0, 0.22). At their nearest, the two edges' k-points lie 0.22 Å⁻¹ apart. The least direct gap lies at a point near k = (0.55, 0, −0.26). Here k is in the reciprocal axes of the conventional cell."]}, "run_times": {"relaxation_and_ground_state": ["The learned potential PET-MAD, first guess at the structure, which DFT may not use (70 atoms): 80 s on 4 vCPUs (AMD EPYC).", "r²SCAN+rVV10 single point, 2 runs (70 atoms, 12 k-points, spin-polarised): 18 to 21 s each on 16 vCPUs (AMD EPYC).", "r²SCAN+rVV10 relaxation, 5 runs (70 atoms): from 14 s (12 k-points, 2 steps) to 50 s (12 k-points, 18 steps) on 16 vCPUs (AMD EPYC), summing to 2.5 min.", "r²SCAN+rVV10 single point with band energies, 4 runs (70 atoms, 12 k-points): from 16 s (bands at 10 k-points) to 29 s (bands at 43 k-points) on 16 vCPUs (AMD EPYC), summing to 83 s.", "Together these used 79 vCPU-minutes."]}}